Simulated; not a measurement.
{"formula": "BiSe2", "space_group": "C2/m", "property": "point defect", "of": {"defect": "Sb on Se's site", "site": ["Se", "4i", 0.3903, 0, 0.9299]}, "method": {"name": "HSE06 supercell at one k-point, with the atoms held where r²SCAN+rVV10 left them after a search in PBEsol, and corrected for its size", "program": "VASP 6.6.1, with our DFT code for the band gap and the permittivities, and pydefect 0.10.1 for the correction"}, "notes": ["Charges from +3 to −1 were calculated, in a supercell of 48 atoms whose images lie 11.5 Å apart. There, at one mean-value k-point, away from Γ, VASP relaxed 19 defect structures with PBEsol, and then, with r²SCAN+rVV10, the best at each charge that the defect held. A relaxation stops, often at its first step in the second functional, once it is predicted to gain under 4 meV more in the first or 8 meV in the second, and that gain is counted. One that runs out of steps may have up to 50 meV left. The size correction (after Kumagai and Oba) uses a static permittivity of 13 to 93 by axis. Of two sites it is on the one that is lowest at a charge of −1, by 0.58 eV in PBEsol. Its other charges were started only there, and on another site its levels may differ.", "Only the nearest neighbours are listed, so longer bonds may be left out.", "The remaining notes are on the crystal's structure and ground state.", "The ground state's two gaps alone don't show whether spin–orbit coupling has inverted the bands.", "Without spin–orbit coupling, the gap in r²SCAN+rVV10 of a compound of Pb, Bi or Po can be far wider than the real one, as it is in PbTe and Bi₂Te₃.", "With spin–orbit coupling a gap in r²SCAN+rVV10 is usually too narrow, unless the bands are inverted, so it needn't be nearer the real one than the gap without."], "caution": "Some of these results are doubtful; see the notes after them.", "values": {"host_band_gap_eV": 1.03}, "structure": {"cell": {"a": 11.213, "b": 4.103, "c": 8.035, "beta": 107.4}, "sites": [["Bi", "4i", 0.1013, 0, 0.3275], ["Se", "4i", 0.351, 0, 0.3911], ["Se", "4i", 0.3903, 0, 0.9299]], "relaxed_in": "r²SCAN+rVV10", "starting_structure": "a calculated one from the Alexandria database"}, "ground_state": {"method": "r²SCAN+rVV10", "program": "our DFT code", "energy_above_hull_meV_per_atom": 37, "magnetic_order": "none"}, "notes_on_the_results": {"notes": ["VASP then ran HSE06 on four of the defect's structures and on the perfect cell, with the atoms held. Those are the states that were stable in r²SCAN or might become so, and the hybrid hasn't tested any other charge. The valence-band top is the perfect cell's highest level, moved by r²SCAN's step from its k-point to the true top, and the gap of 1.0 eV is HSE06's by our DFT code. These values leave out spin–orbit coupling, which narrows the ground state's gap by 0.50 eV.", "As the Fermi level rises through the gap, the defect's charge seems to go from +3 to −1. (+3/−1) isn't settled: at a charge of 0, the search for a trapped hole found only one that has at most a quarter of its orbital on any one atom, and whose depth this method can't give. Such a carrier can still be a small polaron that one atom shares with its neighbours. By r²SCAN or r²SCAN+rVV10, with the self-interaction taken out, most that we examined had over two thirds of their orbital on seven atoms. Whatever that state's energy, the charges +1 and −1 cross 0.47 eV above the valence-band top and 0.56 eV below the conduction-band bottom, so the acceptor level is at least that deep. The charge of +3 may not be stable at all, since the state at a charge of 0 may lie lower.", "Counting from the valence-band top, the study from r²SCAN+rVV10's energies, in the same gap, has (+3/−1) unsettled at 0.50 eV.", "At a charge of −1, it has 1 Se at 2.62 Å and 2 Bi at 2.97 Å, where Se had 1 Se at 2.38 Å and 2 Bi at 2.93 Å, and lies 0.3 Å off the site. At a charge of +3, it has 3 Se at 2.57 to 2.78 Å, where Se had 1 Se at 2.38 Å, and lies 1.7 Å off the site, and one Se atom has moved 1.5 Å towards the defect's site.", "These further numbers aren't settled. By HSE06's own states, at +3, +2, +1 and −1, (+3/−1) lies 0.42 eV below the conduction-band bottom.", "The remaining notes are on the crystal's structure and ground state.", "The crystal's relaxation moved far from the starting structure.", "The crystal's relaxation began in space group P-1 with 6 atoms in the primitive cell, and ended within 0.03 Å of the higher symmetry of space group C2/m.", "Another structure of this formula, one from the Materials Project in space group C2/m too but with its atoms arranged differently, lies 22 meV per atom below the crystal."], "on_the_method": {"known_error": "Only two deep acceptors' levels were checked, which were 0.06 and 0.13 eV deeper than measured."}}, "run_times": {"this_property": ["Our DFT code, r²SCAN single point, 2 runs (6 atoms): 9 s (64 k-points) and 16 s (216 k-points) on 4 vCPUs (AMD EPYC).", "Our DFT code, r²SCAN single point with band energies (6 atoms, 160 k-points, bands at 371 k-points): 13 s on 16 vCPUs (AMD EPYC).", "Our DFT code, r²SCAN single point with band energies, 4 runs (6 atoms, 160 k-points): from 15 s (bands at 45 k-points) to 19 s (bands at 15 k-points) on 4 vCPUs (AMD EPYC), summing to 71 s.", "Our DFT code, HSE06 single point with band energies (6 atoms, 105 k-points, bands at 8 k-points): 3.0 min on 16 vCPUs (AMD EPYC).", "Our DFT code, r²SCAN single point with band energies (6 atoms, 120 k-points, bands at 4 k-points): 11 s on 4 vCPUs (AMD EPYC).", "Our DFT code, r²SCAN DFPT Γ-point phonons, permittivity and Born charges with their ground state (6 atoms, 160 k-points, 972-point k-mesh for the density and further k-points of its own for the field's response): 88 s on 16 vCPUs (AMD EPYC).", "pydefect, finite-size charge corrections, 36 runs: 2 to 5 s each on 4 vCPUs, summing to 93 s.", "Its runs, timed or not, include those on the perfect crystal, and the semilocal search for the defect's structures."]}}